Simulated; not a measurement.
{"formula": "Sr2CoAuN", "space_group": "P4/mmm", "property": "surface energy and work function", "of": {"face": "(1 0 0)", "terminations": ["SrCoN, with SrAu at 2.70 Å beneath it as cut", "SrAu, with SrCoN at 2.70 Å beneath it as cut"]}, "method": {"name": "r²SCAN on a slab", "program": "dft", "known_error": "In our r²SCAN tests on four faces of Fe and Ni, work functions were 0.25 to 1.0 eV too low, and Fe's mean surface energy matched measurement; other magnets' are untested."}, "notes": ["The slab was started in the crystal's magnetic order, and no other was tried at the face.", "The surface stress is rough: in our test on one face of a metal, it went from 0.8 to 1.9 N/m with the mesh and the thickness.", "The moments are sizes, for each element's outermost atoms, however deep those lie. Each is within a sphere whose radius is about 0.4 of its atom's shortest bond, so a change in that bond at the face changes the value by that alone.", "The cut breaks 10.4 Sr–Au (3.24 Å), 10.4 Sr–Co (3.24 Å) and 5.2 Sr–N (2.70 Å) bonds per nm², for the two new faces together.", "The slab's two sides differ, so its energy and stress are their means, and any pair of numbers is in the order of the terminations.", "The slab is bare and stoichiometric. A learned potential (PET-OMat) chose its cut and starting positions, from which r²SCAN relaxed it, with its middle held. A reconstruction may have been missed, and no other thickness was tried.", "The values leave out spin–orbit coupling.", "The remaining notes are on the crystal's structure and ground state.", "r²SCAN can give a metal moments that are too large, or that the real one lacks, and can choose the wrong order."], "structure": {"cell": {"a": 5.404, "c": 3.571}, "sites": [["Sr", "2e", 0, 0.5, 0.5], ["Co", "1a", 0, 0, 0], ["Au", "1c", 0.5, 0.5, 0], ["N", "1b", 0, 0, 0.5]], "relaxed_in": "r²SCAN", "starting_structure": "a calculated one from the Open Quantum Materials Database", "slab": {"atoms": 20, "thickness_A": 10.8, "surface_cell": {"a": 5.4, "b": 7.14, "gamma": 90.0}}}, "values": {"mean_surface_energy_J_per_m2": 0.74, "work_function_eV": [2.61, 2.65], "mean_tensile_surface_stress_averaged_over_directions_N_per_m": 0.7, "outer_atoms_move_out_from_slab_middle_A": [{"Sr": 0.02, "Co": -0.06, "N": -0.04}, {"Sr": -0.09, "Au": -0.07}], "moment_within_spheres_of_topmost_atoms_μB": [{"Co": 1.41}, {"Co": 1.26}], "their_moment_within_spheres_in_the_crystal_μB": [{"Co": 1.29}, {"Co": 1.29}]}, "ground_state": {"method": "r²SCAN", "program": "dft", "energy_above_hull_meV_per_atom": 35, "magnetic_order": "antiferromagnetic"}, "run_times": {"this_property": ["The learned potential PET-OMat, first guess at the structure, which DFT may not use (10 atoms): 10 s on 4 vCPUs (Intel Xeon).", "The learned potential PET-OMat, screening and relaxations of candidate slabs, 3 runs (at most 96 atoms): from 55 s (1 face) to 5.2 min (12 faces) on 16 vCPUs (AMD EPYC), summing to 7.9 min.", "r²SCAN relaxation in a fixed cell, 4 runs (spin-polarised, cell with vacuum): from 59 s (20 atoms, 42 k-points, 4 steps) to 8.4 min (40 atoms, 25 k-points, 7 steps) on 16 vCPUs (Intel Xeon), summing to 18 min.", "r²SCAN single point, 8 runs (spin-polarised): from 26 s (10 atoms, 960 k-points) to 14 min (40 atoms, 64 k-points, cell with vacuum) on 16 vCPUs (Intel Xeon), summing to 28 min.", "Together these used 14 vCPU-hours.", "These runs were for 4 cuts of its faces together."]}}